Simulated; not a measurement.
{"formula": "Na2Ca3PaTe6", "space_group": "C2/m", "property": "electric field gradients and quadrupole couplings", "method": {"name": "r²SCAN+rVV10", "program": "dft", "known_error": "In our tests on 74 crystals, none a known magnet or with a U, 83 quadrupole couplings lay typically 10% from the measured ones, but small ones can be far off, and in four salts with nearly degenerate d orbitals Fe's Mössbauer splittings were mostly 1.6 to 3 times too large."}, "notes": ["The gradients are for atoms at rest. Vzz is the tensor's principal value of largest size. A coupling is the size of eQVzz/h, for the isotope's tabulated quadrupole moment Q (Stone, IAEA, INDC(NDS)-0833, 2021). A site's number counts its element's sites in the structure's order.", "Spin–orbit coupling is left out, which can move the gradients at and beside Pa and Te. In our tests it moved some heavy elements' by next to nothing, and Bi's in Bi₂Se₃ by over half.", "The gradients are those of the magnetic state, whose order, uneven filling of the orbitals or slight distortion can give a site a gradient or an asymmetry that the structure's symmetry forbids. Where it makes a site's atoms differ, the largest is given. An NQR line leaves out the hyperfine field of that order, which would split it.", "The remaining notes are on the crystal's structure and ground state.", "Few compounds of Pa have been made, so a missing competing phase is likelier than usual.", "A partly filled 5f shell has several states in r²SCAN, and a calculation can end in one that is up to 0.1 eV per atom above the lowest, with another gap and another ranking of the magnetic orders.", "With moments on an open 5f shell, the gap in r²SCAN+rVV10 was typically one to two thirds of HSE06's in our tests, both without spin–orbit coupling, which may narrow them.", "With spin–orbit coupling a gap in r²SCAN+rVV10 is usually too narrow, so it needn't be nearer the real one than the gap without.", "r²SCAN+rVV10 can choose the wrong magnetic order, or give one to a crystal that really has none."], "caution": "The crystal's structure or ground state is in some doubt; see the notes after the results.", "values": {"sites": {"Na": {"Vzz_1e21_V_per_m2": 0.059, "asymmetry": 0.4, "Vzz_axis": "along c", "isotope": "23Na", "quadrupole_coupling_size_MHz": 0.149, "highest_NQR_line_MHz": 0.076}, "Ca1": {"Vzz_1e21_V_per_m2": 1.62, "asymmetry": 0.17, "isotope": "43Ca", "quadrupole_coupling_size_MHz": 1.6, "highest_NQR_line_MHz": 0.342}, "Ca2": {"Vzz_1e21_V_per_m2": -0.79, "asymmetry": 0.13, "isotope": "43Ca", "quadrupole_coupling_size_MHz": 0.783, "highest_NQR_line_MHz": 0.168}, "Pa": {"Vzz_1e21_V_per_m2": null}, "Te1": {"Vzz_1e21_V_per_m2": -2.66, "asymmetry": 0.59}, "Te2": {"Vzz_1e21_V_per_m2": 3.13, "asymmetry": 0.51}}}, "structure": {"cell": {"a": 7.787, "b": 13.471, "c": 7.733, "beta": 109.62}, "sites": [["Na", "4g", 0, 0.1662, 0], ["Ca", "2c", 0, 0, 0.5], ["Ca", "4h", 0, 0.3314, 0.5], ["Pa", "2b", 0, 0.5, 0], ["Te", "4i", 0.2599, 0, 0.2467], ["Te", "8j", 0.2449, 0.3382, 0.25]], "relaxed_in": "r²SCAN+rVV10", "starting_structure": "a calculated one from the Alexandria database"}, "ground_state": {"method": "r²SCAN+rVV10", "program": "dft", "energy_above_hull_meV_per_atom": 9, "magnetic_order": "antiferromagnetic"}, "notes_on_the_results": {"notes": ["In 10²¹ V/m², Vzz comes out as −3.36 (asymmetry 0.40) at Pa. That isn't given as a value, since the f shell may be partly filled, and this calculation can't be relied on for which of its orbitals are filled.", "The remaining notes are on the crystal's structure and ground state.", "The ground state's moments on protactinium are the spins alone, without the orbital moments that spin–orbit coupling brings. The real moments on protactinium, and their order, may be quite different, or they may vanish.", "The spins lie 7.7 Å or more apart and hardly couple, so they would be paramagnetic at all but the lowest temperatures.", "The ground state's band edges weren't searched for again with spin–orbit coupling, so its gap with that may be too wide."]}, "run_times": {"this_property": ["r²SCAN+rVV10 single point with electric field gradients (24 atoms, 60 k-points, spin-polarised): 2.6 min on 16 vCPUs (Intel Xeon)."]}}